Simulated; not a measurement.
{"formula": "Mg2Cd2TeSe3", "space_group": "C2", "property": "point defect", "of": {"defect": "F on Te's site"}, "method": {"name": "r²SCAN+rVV10 supercell at one k-point, searched from several starting structures in PBEsol, corrected for its size, and set against HSE06's band edges", "program": "VASP 6.6.1, with our DFT code for the band edges and the permittivity, and pydefect 0.10.1 for the correction", "known_error": "Twenty donors' levels were 0.15 eV from measured ones on average, but the seven deeper than 0.1 eV were 0.4 off and the worst 1.4; formation energies were 0.5 eV off for Schottky and Frenkel pairs, nearly all in halides, and a like calculation of neutral oxygen vacancies was 0.8 eV off."}, "notes": ["Charges from +1 to −1 were calculated, in a supercell of 48 atoms whose images lie 11.5 Å apart. There, at one mean-value k-point, away from Γ, VASP relaxed twelve defect structures with PBEsol, and then, with r²SCAN+rVV10, the best at each charge that the defect held. A relaxation stops, often at its first step in the second functional, once it is predicted to gain under 4 meV more in the first or 8 meV in the second, and that gain is counted. One that runs out of steps may have up to 50 meV left. The size correction (after Kumagai and Oba) uses a static permittivity of 8.2 to 8.3 by axis.", "Only the nearest neighbours are listed, so longer bonds may be left out.", "The remaining notes are on the crystal's structure and ground state.", "The gap in r²SCAN+rVV10 is typically 20 to 30% too narrow, by our tests.", "With spin–orbit coupling a gap in r²SCAN+rVV10 is usually too narrow, so it needn't be nearer the real one than the gap without."], "caution": "Some of these results are doubtful; see the notes after them.", "values": {"host_band_gap_eV": 2.38, "stable_charges": [1, -1], "further_charges_may_be_stable": true, "transition_levels": [{"charges": "+1/-1", "above_valence_band_eV": 1.77, "below_conduction_band_eV": 0.61}], "formation_energy_with_fermi_level_at_valence_band_top_eV": {"+1": -0.12, "-1": 3.43}, "formation_energy_with_fermi_level_in_mid_gap_eV": 1.07, "growth_for_these_energies": {"favours_the_defect": "most", "chemical_potentials_from_elements_at_0_K_eV": {"F": -5.06, "Te": -1.03}, "in_equilibrium_with": ["the phases into which the crystal would decompose, in its place", "elemental Cd", "solid CdSe from the Materials Project", "solid CdTe from the Materials Project", "solid MgSe from the Materials Project", "solid MgF₂ from the Materials Project"]}}, "structure": {"cell": {"a": 13.672, "b": 6.128, "c": 6.129, "beta": 116.44}, "sites": [["Mg", "4c", 0.132, 0, 0.3975], ["Cd", "4c", 0.128, 0.4753, 0.8691], ["Te", "2a", 0, 0.7496, 0], ["Se", "2b", 0, 0.2245, 0.5], ["Se", "4c", 0.25, 0.2359, 0.2595]], "relaxed_in": "r²SCAN+rVV10", "starting_structure": "a calculated one from the Open Quantum Materials Database"}, "ground_state": {"method": "r²SCAN+rVV10", "program": "our DFT code", "energy_above_hull_meV_per_atom": 49, "magnetic_order": "none"}, "notes_on_the_results": {"notes": ["Aligned by the mean electrostatic potential, HSE06's valence-band top lies 0.28 eV below r²SCAN+rVV10's, and its conduction-band bottom 0.14 eV above r²SCAN+rVV10's, whose gap is 1.96 eV with the supercell's settings. These values leave out spin–orbit coupling, which narrows the ground state's gap by 0.15 eV. Unless it is said below, a deep level stays put while those edges move, so its depth changes by that edge's shift.", "The level (+1/−1) is where those two charges cross, but the charge 0 may be stable between them, since the search for a trapped electron found only one that has at most a quarter of its orbital on any one atom, and whose depth this method can't give. Such a carrier can still be a small polaron that one atom shares with its neighbours. By r²SCAN or r²SCAN+rVV10, with the self-interaction taken out, most that we examined had over two thirds of their orbital on seven atoms. The charge of −1 may not be stable at all, since the state at a charge of 0 may lie lower.", "At a charge of +1, it has 2 Mg at 1.92 Å, where Te had 2 Mg at 2.76 Å and 2 Cd at 2.79 Å (of which 2 Cd are now 3.94 Å away), and lies 0.9 Å off the site. At a charge of −1, it has 2 Mg at 1.90 Å, where Te had 2 Mg at 2.76 Å and 2 Cd at 2.79 Å (of which 2 Cd are now 3.29 Å away), and lies 1.4 Å off the site, and 2 Cd atoms have moved 0.8 Å towards the defect's site.", "These energies put the crystal 49 meV per atom above its competing phases of other formulas, so it is taken as level with them, which narrows the chemical potentials' range or fixes them.", "These further numbers aren't settled. A state at a charge of 0 isn't counted, since a carrier might trap itself more deeply. If it is counted, then by r²SCAN+rVV10's own states, at +1, 0 and −1, the metastable (+1/0) lies 0.32 eV below the conduction-band bottom. At a charge of 0 the search for a trapped electron found one that is bound by 0.49 eV, but only 21% of it lies on its leading atom. The distortion that traps the electron costs 1.14 eV, so that its light would peak at 0.76 eV.", "F₂ is taken as no richer than at 1000 K and 1 bar, and all else is at 0 K. With the Fermi level less than 0.12 eV above the valence-band top its energy is below zero, so it would form until it had pushed the Fermi level back."]}, "run_times": {"this_property": ["Our DFT code, r²SCAN single point, 2 runs (8 atoms): 8 s (36 k-points) and 30 s (200 k-points) on 4 vCPUs.", "Our DFT code, r²SCAN single point with band energies (8 atoms, 36 k-points, bands at 106 k-points): 9 s on 16 vCPUs (AMD EPYC).", "Our DFT code, r²SCAN single point with band energies, 2 runs (8 atoms): 8 s (75 k-points, bands at 4 k-points) and 13 s (36 k-points, bands at 5 k-points) on 4 vCPUs.", "Our DFT code, HSE06 single point (8 atoms, 48 k-points): 44 s on 16 vCPUs (AMD EPYC).", "Our DFT code, r²SCAN DFPT Γ-point phonons, permittivity and Born charges with their ground state (8 atoms, 72 k-points, 7×7×7 k-mesh for the density and further k-points of its own for the field's response): 2.6 min on 16 vCPUs (AMD EPYC).", "pydefect, finite-size charge corrections, 14 runs: 3 s each on 4 vCPUs (AMD EPYC), summing to 42 s.", "Its runs, timed or not, include those on the perfect crystal, and any on an element, but not those behind its hull of competing phases."]}}